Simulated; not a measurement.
{"title": "Selective deposition: binding and first reactions of CF₃C₂H₄SH [3,3,3-trifluoropropanethiol] on amorphous Si₃N₄ with 4.3 NH₂ and 4.3 NH per nm²", "notation": "A star marks what is bound to the surface.", "series": [{"series": "Selective deposition: CF₃C₂H₄SH [3,3,3-trifluoropropanethiol] on each surface", "what_changes": "the surface"}, {"series": "Selective deposition: each inhibitor on amorphous Si₃N₄ with 4.3 NH₂ and 4.3 NH per nm²", "what_changes": "the inhibitor"}], "method": {"slab": "The slab was cut from a glass that learned NEP potentials quenched from the melt, and that r²SCAN+rVV10 relaxed to zero stress. Its lower part is held, and the cut bonds there are capped with H. The learned PET-MAD-S 1.6 annealed both the glass and the slab's top, and r²SCAN+rVV10 then chose among several forms. For this record DFT relaxed all but the 39 held atoms of the slab's 105 (Si₃₁N₄₆H₂₈), in a periodic cell of 10.73 by 10.87 Å at 87° (1.16 nm²) that is 30 Å high.", "dft": "Plane-wave PAW DFT, with a cutoff of 570 eV (around which the plane waves fade out), the Γ point alone, Gaussian smearing of 0.01 eV and a dipole correction. Each gas is one molecule in a box, at the same cutoff. Structures were converged on r²SCAN+rVV10's own forces, to 0.03 eV/Å unless a doubt says otherwise, by our optimiser, in which a learned potential only chooses the next point. Each energy is then a single point with a search for lower electronic states, magnetic ones included. The values in HSE06-D3(BJ), optB88-vdW, rev-vdW-DF2 and ωB97M-V are such single points on r²SCAN+rVV10's structures, and not those methods' own minima or saddles.", "search_for_poses": "Poses of the whole molecule were proposed by the learned potential PET-MAD-S 1.6.0 and another learned potential, from 240 starts and by brief heating. DFT relaxed 7 of the lowest. The bound state is the lowest that stayed whole, of those and of the reactions' own starts, and a lower one may exist.", "search_for_reactions": "The sorts of reaction were chosen by rule, from the molecule's groups and the face's sites. Each was searched with the potential PET-MAD (PET-MAD-S 1.6, learned from r²SCAN without spin), with D3(BJ) added, from many docked starts at a few sites of each kind and from the lowest poses, by climbing from half-made bonds and by driving them. A second search with a learned potential proposed further paths. DFT followed the likeliest paths of the likeliest sorts, going by their tops and by how firmly their products are held. A product is its own path's, and a lower one may lie at another site. A saddle has a negative curvature in DFT, and was followed down on both sides. No barrier was searched for between the gas, the bound state and a path's own start. A lower path, or another reaction altogether, may exist.", "warnings": "The optimiser's points go through the program's interface for dynamics, which can warn of a trajectory's energy whenever the search jumps to an unrelated structure. A real change of electronic state at a given structure shows against its single point, and is then listed as a doubt.", "states": "All of these are r²SCAN+rVV10's, unless a key names another method. An atom's number is its place in the cell, and a bonded neighbour is any atom within about 1.3 times the sum of the covalent radii, which at a saddle can be a mere contact. Energies count from the surface before the step, with any arriving gas far away. An imaginary wavenumber is from DFT's curvature along a direction that the optimiser's model gave, so its size is a lower limit. A slab's gap and edges are those of the whole thin slab at its k-points, surface states and underside included, so they aren't the material's own. Where a molecule has no bound empty level, its LUMO is a state of its box. The dipole is the whole cell's, and is positive where its positive end is on top. Lists of vibrations hold the other atoms still, and so can give a smaller imaginary one. Positions are those of the molecule and the atoms that hold it, with the vacuum along +z."}, "known_errors": ["This method's transition states missed our check against measurements: r²SCAN+rVV10 put 18 of 19, mostly of small molecules on silicon and metals, lower against the gas than experiments do, and was off by 0.38 eV on average (76% of their mean size, or 3.7 decades in a rate at 250 °C), and rev-vdW-DF2 by 0.30 eV (59%). A second check judged r²SCAN+rVV10's mean errors by pass marks that we fixed beforehand. Its measurements are mostly of small molecules, and its desorptions mostly of weakly bound ones, near 200 K. The 55 free-energy barriers to desorption from metals were 22% off, mostly too high, which passes, but is no better than guessing one value for all (rev-vdW-DF2 was 30% off, mostly too low, and misses). Without Au and Ag r²SCAN+rVV10's error is 32%, which would miss. The 31 on bare oxides and graphite were 18% off, which passes (rev-vdW-DF2 was 29% off, and misses). The 20 prefactors of desorption were 1.5 decades off, mostly too high, which only just passes, but is no better than guessing one value for all. The 16 free-energy barriers to a first reaction on metals were 26% off, mostly too low, which misses (rev-vdW-DF2 was 26% off, mostly too low, and misses). The 14 free-energy barriers to a layer's decomposition on metals were 51% off, mostly too high, which misses, and is no better than guessing one value for all (rev-vdW-DF2 was 50% off, and misses). The worst was four times too high, in a perfect layer that left its fragments no free site, and 3 more layers gave no value. The 10 chances that a precursor reacts at a collision were 4.2 decades off, too high in 8, which misses, and is no better than guessing one value for all (rev-vdW-DF2 was 4.0 decades off, too high in 8, and misses). About half of those references are our estimates from the dose that saturates a face, whereas the calculation is for its best site. The 12 chances that H₂ or CH₄ reacts at a collision with a metal were 1.6 decades off, too high in 12, which passes (rev-vdW-DF2 was 1.0 decades off, too high in 10, and passes). The 43 full layers' densities were 27% off, which misses. On metals the outcome was right for 42 of 43 molecules that react on heating, and 18 of 27 that leave whole, which misses. Another 5 of its slowest cases hadn't ended. No rate was checked for a precursor of Mo, Ru or Hf, on a native oxide, or for any precursor on a layer.", "In r²SCAN+rVV10, 39 bound states moved by 0.02 eV on average (1% of the binding), and by 0.2 eV at most. The tops of 34 fastest reactions moved by 0.11 eV (11% of the barrier): four were lower by 0.1 to 0.5 eV, and three were higher, the worst by 0.8 and 1.2 eV. Once a slower reaction's top fell by 0.5 eV, which made it the fastest. Both searches share their potentials and their rules for sites, so they can miss the same path.", "Outside the rates, energies are electronic ones, extrapolated to no smearing, with no zero-point, thermal or entropy terms and no spin–orbit coupling. They hold for this slab and coverage, and the slab's size wasn't varied for this case.", "The face is one ideal slab, without steps, defects or impurities other than any that its description names, and it carries one such molecule in each cell.", "These are calculated steps on ideal slabs, and no forecast of whether or where a film grows, even where the methods agree. A rule that we built on such steps called 22 of 50 published cases of selective deposition rightly (44%), where always saying “no selectivity” gets 25.", "The Si₃N₄ slab isn't in its lowest form. The values here count from the slab as it was prepared, unless they say otherwise."], "doubts": ["This is one patch of 1.2 nm² of one glass, whose sites differ from each other and from other patches'. Its top has tetrahedra that share an edge, which may be unusually reactive."], "binding": {"value": {"quantity": "adsorption energy, which is negative where it binds. With its sign turned it's the barrier to desorption, if none lies in the way of adsorption", "eV": {"r²SCAN+rVV10": -0.79, "HSE06-D3(BJ)": -0.86, "optB88-vdW": -0.88, "rev-vdW-DF2": -0.72, "ωB97M-V": -0.78}, "agreement": "The slab's 5 methods with dispersion agree on the sign, and span 0.16 eV, or 20% of r²SCAN+rVV10's value."}, "relaxed_poses_above_the_lowest_in_r²SCAN+rVV10_eV": "0.00, 0.00, 0.01, 0.01, 0.04, 0.04, 0.06. These are the relaxations' own energies, before any search for a lower magnetic state.", "held_by": "1 hydrogen bond between its H and the face's N and 1 hydrogen bond between its S and the face's H", "shortest_distances_Å": {"its H to the face's N": 2.03, "its S to the face's H": 2.59}, "states": {"the surface alone": {"bonded_neighbours_Å": {"N97": "H98 1.01, H99 1.01, Si63 1.72", "H101": "N100 1.01"}, "bader_charges_e": {"N97": -1.57, "H101": 0.38}, "gap_eV": {"r²SCAN+rVV10": 3.77, "HSE06-D3(BJ)": 4.4}, "band_edges_from_the_vacuum_eV": {"r²SCAN+rVV10": {"highest_filled": -4.53, "lowest_empty": -0.76}, "HSE06-D3(BJ)": {"highest_filled": -5.15, "lowest_empty": -0.75}}, "dipole_e_Å": 0.48}, "the free molecule": {"bonded_neighbours_Å": {"S112": "H117 1.34, C111 1.82", "H117": "S112 1.34"}, "bader_charges_e": {"S112": 0.03, "H117": -0.05}, "homo_lumo_gap_eV": {"r²SCAN+rVV10": 5.52, "HSE06-D3(BJ)": 6.07}}, "the bound molecule": {"bonded_neighbours_Å": {"N97": "H98 1.01, H99 1.01, Si63 1.74", "H101": "N100 1.02", "S112": "H117 1.37, C111 1.82", "H117": "S112 1.37"}, "bader_charges_e": {"N97": -1.53, "H101": 0.4, "S112": -0.14, "H117": 0.12, "sum over the atoms from the gas": -0.05}, "gap_eV": {"r²SCAN+rVV10": 3.86, "HSE06-D3(BJ)": 4.56}, "dipole_e_Å": 0.22}}, "vibrations": {"method": "r²SCAN+rVV10, harmonic, with imaginary wavenumbers written as negative", "moving_atoms": "C3H7F3NS", "zero_point_energy_less_the_reactants_eV": 0.03, "wavenumbers_per_cm": [3571, 3474, 3119, 3093, 3060, 3046, 2324, 1547, 1470, 1453, 1369, 1325, 1279, 1238, 1221, 1140, 1117, 1052, 1008, 899, 895, 838, 770, 728, 665, 640, 634, 566, 545, 533, 383, 382, 366, 271, 240, 191, 159, 121, 113, 74, 57, 52, 42, 39, 20]}, "positions_Å": "Si63 1.46 4.26 12.38; N97 1.59 5.00 13.95; H98 1.16 5.91 14.03; H99 1.28 4.40 14.71; N100 7.05 7.67 14.04; H101 6.37 6.94 14.27; F106 3.35 8.68 18.14; C107 2.86 8.68 16.88; F108 1.58 8.23 16.97; F109 2.80 9.96 16.48; C110 3.69 7.83 15.96; C111 3.79 6.39 16.46; S112 4.64 5.31 15.28; H113 4.68 8.28 15.88; H114 3.24 7.86 14.97; H115 2.79 5.98 16.64; H116 4.34 6.34 17.39; H117 3.55 5.17 14.45"}, "reactions": [{"sort": "condensation of its S–H with the face's N–H group", "equation": "NH₂* + CF₃C₂H₄SH → C₃H₄F₃S* + NH₃", "reacting_bonds": {"where_the_path's_search_began": "in place of an NH₂ bonded to one Si, with the molecule's hydrogen going straight to the NH₂", "bonds_to_form": ["H117–N103", "Si71–S112"], "bonds_to_break": ["S112–H117"], "bonds_free_to_break_or_stay": ["Si71–N103"]}, "outcome": "Two saddles were found on the path.", "values": [{"quantity": "barrier, from the bound molecule to the highest saddle", "eV": {"r²SCAN+rVV10": 0.94, "HSE06-D3(BJ)": 0.92, "optB88-vdW": 0.91, "rev-vdW-DF2": 0.86, "ωB97M-V": 0.95}, "agreement": "The slab's 5 methods with dispersion span 0.09 eV, or 10% of r²SCAN+rVV10's value."}, {"quantity": "energy of the highest saddle, from the reactants apart", "eV": {"r²SCAN+rVV10": 0.15, "HSE06-D3(BJ)": 0.06, "optB88-vdW": 0.03, "rev-vdW-DF2": 0.14, "ωB97M-V": 0.17}, "agreement": "The slab's 5 methods with dispersion agree on the sign, and span 0.14 eV, or 93% of r²SCAN+rVV10's value."}, {"quantity": "reaction energy with all the products on the surface, from the reactants apart", "eV": {"r²SCAN+rVV10": -0.89, "HSE06-D3(BJ)": -1.0, "optB88-vdW": -1.01, "rev-vdW-DF2": -0.86, "ωB97M-V": -0.9}, "agreement": "The slab's 5 methods with dispersion agree on the sign, and span 0.15 eV, or 17% of r²SCAN+rVV10's value."}, {"quantity": "reaction energy with the by-product in the gas, from the reactants apart", "eV": {"r²SCAN+rVV10": -0.35, "HSE06-D3(BJ)": -0.45, "optB88-vdW": -0.44, "rev-vdW-DF2": -0.35, "ωB97M-V": -0.36}, "agreement": "The slab's 5 methods with dispersion agree on the sign, and span 0.10 eV, or 29% of r²SCAN+rVV10's value."}, {"quantity": "desorption energy of the by-product, which includes the surface's relaxation afterwards, with no barrier searched for", "eV": {"r²SCAN+rVV10": 0.54, "HSE06-D3(BJ)": 0.55, "optB88-vdW": 0.57, "rev-vdW-DF2": 0.51, "ωB97M-V": 0.54}, "agreement": "The slab's 5 methods with dispersion agree on the sign, and span 0.06 eV, or 11% of r²SCAN+rVV10's value."}], "states": [{"state": "the path's start", "is": "a minimum", "energy_eV": -0.64, "lengths_Å": {"H117–N103": 1.93, "Si71–S112": 4.19, "S112–H117": 1.38, "Si71–N103": 1.73}, "bonded_neighbours_Å": {"Si71": "N103 1.73, N66 1.74, N70 1.78, N58 1.81", "N103": "H105 1.01, H104 1.01, Si71 1.73", "S112": "H117 1.38, C111 1.82", "H117": "S112 1.38"}, "bader_charges_e": {"Si71": 3.18, "N103": -1.53, "S112": -0.18, "H117": 0.14, "sum over the atoms from the gas": -0.06}, "gap_eV": {"r²SCAN+rVV10": 3.89, "HSE06-D3(BJ)": 4.63}, "dipole_e_Å": 0.17}, {"state": "saddle 1", "is": "a saddle", "energy_eV": 0.15, "lengths_Å": {"H117–N103": 1.02, "Si71–S112": 2.79, "S112–H117": 2.39, "Si71–N103": 1.86}, "angles_deg": {"S112–H117–N103": 118, "Si71–N103–H117": 110, "H117–S112–Si71": 55, "N103–Si71–S112": 78}, "imaginary_wavenumber_per_cm": 88, "bonded_neighbours_Å": {"Si71": "N66 1.74, N70 1.76, N103 1.86, N58 1.90", "N103": "H117 1.02, H104 1.03, H105 1.04, Si71 1.86", "S112": "C111 1.82", "H117": "N103 1.02"}, "bader_charges_e": {"Si71": 3.09, "N103": -1.42, "S112": -0.61, "H117": 0.45}, "gap_eV": {"r²SCAN+rVV10": 3.27, "HSE06-D3(BJ)": 3.91}, "dipole_e_Å": -0.04}, {"state": "intermediate 1", "is": "a minimum", "energy_eV": -0.05, "lengths_Å": {"H117–N103": 1.01, "Si71–S112": 2.31, "S112–H117": 2.53, "Si71–N103": 2.04}}, {"state": "saddle 2", "is": "a saddle", "energy_eV": 0.04, "lengths_Å": {"H117–N103": 1.01, "Si71–S112": 2.23, "S112–H117": 2.71, "Si71–N103": 2.56}, "angles_deg": {"S112–H117–N103": 95, "Si71–N103–H117": 110, "H117–S112–Si71": 76, "N103–Si71–S112": 76}, "imaginary_wavenumber_per_cm": 110, "bonded_neighbours_Å": {"Si71": "N66 1.79, N70 1.79, N58 1.85, S112 2.23", "N103": "H117 1.01, H105 1.02, H104 1.02", "S112": "C111 1.83, Si71 2.23", "H117": "N103 1.01"}, "bader_charges_e": {"Si71": 3.0, "N103": -1.16, "S112": -0.68, "H117": 0.36}, "gap_eV": {"r²SCAN+rVV10": 3.84, "HSE06-D3(BJ)": 4.59}, "dipole_e_Å": 0.17}, {"state": "the path's end", "is": "a minimum", "energy_eV": -0.89, "lengths_Å": {"H117–N103": 1.02, "Si71–S112": 2.17, "S112–H117": 3.71, "Si71–N103": 4.97}, "bonded_neighbours_Å": {"Si71": "N66 1.74, N70 1.77, N58 1.79, S112 2.17", "N103": "H105 1.01, H117 1.02, H104 1.02", "S112": "C111 1.82, Si71 2.17", "H117": "N103 1.02"}, "bader_charges_e": {"Si71": 3.07, "N103": -1.1, "S112": -0.74, "H117": 0.36}, "gap_eV": {"r²SCAN+rVV10": 3.87, "HSE06-D3(BJ)": 4.55}, "dipole_e_Å": 0.32}, {"state": "the surface after the step", "is": "a minimum", "lengths_Å": {"Si71–S112": 2.17}, "bonded_neighbours_Å": {"Si71": "N66 1.75, N70 1.77, N58 1.79, S112 2.17", "S112": "C111 1.82, Si71 2.17"}, "bader_charges_e": {"Si71": 3.06, "S112": -0.73}, "gap_eV": {"r²SCAN+rVV10": 3.92, "HSE06-D3(BJ)": 4.65}, "band_edges_from_the_vacuum_eV": {"r²SCAN+rVV10": {"highest_filled": -4.99, "lowest_empty": -1.08}, "HSE06-D3(BJ)": {"highest_filled": -5.63, "lowest_empty": -0.97}}, "dipole_e_Å": 0.18}, {"state": "the leaving gas", "is": "a molecule of NH₃", "lengths_Å": {"H117–N103": 1.01}, "bonded_neighbours_Å": {"N103": "H117 1.01, H104 1.01, H105 1.01", "H117": "N103 1.01"}, "bader_charges_e": {"N103": -1.05, "H117": 0.35}, "homo_lumo_gap_eV": {"r²SCAN+rVV10": 6.24, "HSE06-D3(BJ)": 6.76}}], "vibrations_at_its_top": {"method": "r²SCAN+rVV10, harmonic, with imaginary wavenumbers written as negative", "moving_atoms": "C3H9F3N2SSi", "zero_point_energy_less_the_reactants_eV": 0.11, "wavenumbers_per_cm": [3579, 3471, 3386, 3268, 3099, 3062, 3044, 3005, 3003, 1639, 1576, 1541, 1466, 1447, 1353, 1327, 1321, 1276, 1237, 1227, 1078, 1068, 1038, 961, 946, 906, 879, 842, 755, 747, 671, 648, 636, 609, 582, 555, 544, 533, 396, 387, 371, 367, 305, 292, 276, 253, 224, 194, 156, 154, 116, 90, 68, 64, 44, 25, -96]}, "positions_Å": {"saddle 1": "N58 -0.22 1.36 12.26; N66 2.16 2.69 12.52; N70 2.37 -0.07 13.32; Si71 1.37 1.37 13.31; N103 0.29 1.09 14.81; H104 -0.02 0.11 14.76; H105 -0.53 1.73 14.73; F106 4.68 -1.90 16.29; C107 5.40 -0.82 16.66; F108 5.36 -0.77 18.00; F109 6.69 -1.09 16.32; C110 4.92 0.44 16.00; C111 3.48 0.81 16.33; S112 2.98 2.29 15.39; H113 5.03 0.30 14.92; H114 5.60 1.24 16.29; H115 3.37 0.98 17.40; H116 2.83 -0.03 16.04; H117 0.83 1.29 15.66", "the surface after the step": "N58 -0.24 1.36 12.26; N66 2.21 2.70 12.61; N70 2.35 -0.03 13.30; Si71 1.26 1.37 13.23; F106 4.62 -0.62 15.85; C107 4.49 0.53 16.54; F108 4.31 0.19 17.83; F109 5.69 1.16 16.46; C110 3.38 1.40 16.01; C111 2.02 0.74 16.16; S112 0.69 1.65 15.30; H113 3.61 1.58 14.95; H114 3.42 2.35 16.54; H115 1.72 0.72 17.20; H116 2.04 -0.28 15.77"}}, {"sort": "scission of its S–H bond", "equation": "CF₃C₂H₄SH → C₃H₄F₃S* + H*, by S–H scission, opening one of the face's Si–N bonds", "reacting_bonds": {"where_the_path's_search_began": "with the molecule's H brought to an NH bonded to two Si, and its S to a Si atom bonded to four N and one Si, across the bond between those", "bonds_to_form": ["H117–N72", "S112–Si69"], "bonds_to_break": ["S112–H117", "N72–Si69"]}, "outcome": "Two saddles were found on the path.", "values": [{"quantity": "barrier, from the bound molecule to the highest saddle", "eV": {"r²SCAN+rVV10": 0.66, "HSE06-D3(BJ)": 0.77, "optB88-vdW": 0.7, "rev-vdW-DF2": 0.66, "ωB97M-V": 0.82}, "agreement": "The slab's 5 methods with dispersion span 0.16 eV, or 24% of r²SCAN+rVV10's value."}, {"quantity": "energy of the highest saddle, from the reactants apart", "eV": {"r²SCAN+rVV10": -0.13, "HSE06-D3(BJ)": -0.09, "optB88-vdW": -0.18, "rev-vdW-DF2": -0.06, "ωB97M-V": 0.05}, "agreement": "The slab's 5 methods with dispersion disagree on the sign, and span 0.23 eV, or 177% of r²SCAN+rVV10's value."}, {"quantity": "reaction energy with all the products on the surface, from the reactants apart", "eV": {"r²SCAN+rVV10": -0.59, "HSE06-D3(BJ)": -0.61, "optB88-vdW": -0.64, "rev-vdW-DF2": -0.5, "ωB97M-V": -0.54}, "agreement": "The slab's 5 methods with dispersion agree on the sign, and span 0.14 eV, or 24% of r²SCAN+rVV10's value."}], "notes": ["Where two minima follow each other on the path, the saddle between them wasn't located. They can differ in conformation or in bonding."], "states": [{"state": "saddle 1", "is": "a saddle", "energy_eV": -0.13, "lengths_Å": {"H117–N72": 1.28, "S112–Si69": 3.83, "S112–H117": 1.69, "N72–Si69": 1.81}, "angles_deg": {"S112–H117–N72": 160, "Si69–N72–H117": 113, "H117–S112–Si69": 34, "N72–Si69–S112": 47}, "imaginary_wavenumber_per_cm": 709, "bonded_neighbours_Å": {"Si69": "N50 1.72, N70 1.72, N57 1.75, N72 1.81, Si59 2.45", "N72": "H90 1.02, H117 1.28, Si69 1.81, Si59 1.82", "S112": "H117 1.69, C111 1.82", "H117": "N72 1.28, S112 1.69"}, "bader_charges_e": {"Si69": 3.18, "N72": -1.81, "S112": -0.52, "H117": 0.4, "sum over the atoms from the gas": -0.24}, "gap_eV": {"r²SCAN+rVV10": 3.28, "HSE06-D3(BJ)": 3.99}, "dipole_e_Å": -0.01}, {"state": "the path's end", "is": "a minimum", "energy_eV": -0.59, "lengths_Å": {"H117–N72": 1.01, "S112–Si69": 2.18, "S112–H117": 2.37, "N72–Si69": 3.31}, "bonded_neighbours_Å": {"Si69": "N50 1.73, N70 1.76, N57 1.77, S112 2.18", "N72": "H117 1.01, H90 1.01, Si59 1.72", "S112": "C111 1.83, Si69 2.18", "H117": "N72 1.01"}, "bader_charges_e": {"Si69": 3.07, "N72": -1.59, "S112": -0.71, "H117": 0.41, "sum over the atoms from the gas": -0.32}, "gap_eV": {"r²SCAN+rVV10": 3.96, "HSE06-D3(BJ)": 4.67}, "dipole_e_Å": 0.09}]}], "rates": {"about": "Rates are by transition-state theory, from each named method's energies on r²SCAN+rVV10's structures, with a value for each temperature. The spread is the range of the methods' logarithms. rev-vdW-DF2 and optB88-vdW are close kin, so their agreement shows little. Gases are ideal, with their translation, rigid rotation, symmetry number and spin. Calculated vibrations are r²SCAN+rVV10's harmonic ones, of the whole molecule and of the surface's light atoms that it engages. A small imaginary one counts as real, and any under 50 cm⁻¹ is raised to that. Estimated vibrations come from a rule of ours, which turns a gas's rigid motions into soft vibrations and is fitted to calculated ones, so their prefactors are only typical ones. On 919 calculated states, most of them outside that fit, it misses the free energy's thermal part by 12% on average (about 13-fold in a rate at 280 °C), and by far more with bulky ligands, so it's shifted to match a like calculated state where there is one. Every site is taken to cover 0.2 nm², to match the calculated one, to ignore its neighbours and to trap each molecule that strikes it while it's empty. Desorption follows from that by detailed balance. “At once” marks a constant over kT/h, about 10¹³ s⁻¹, where this theory fails and no spread is given. A reaction's rate is how fast an unreacted site is converted for good, if that were its only reaction. A product can fall back until its by-product leaves, or until a further step uses it up, which is assumed to take a second. Only the time that a site spends unreacted is counted, so a rate can exceed that step's. The rate includes the wait for a molecule, so it can't exceed the collisions, and methods that all reach that limit may still differ on the barrier. Tunnelling, other conformers and a weakly bound molecule's free gliding are left out, so the spread isn't the whole error. These are single steps on an ideal face, and not rates of growth.", "celsius": [150, 250, 350, 450], "gas_pressure_Pa": 10, "log10_collisions_with_a_site_per_second": [4.4, 4.3, 4.3, 4.2], "the_whole_molecule": {"vibrations": "calculated", "entropy_of_adsorption_J_per_mol_K_at_250_C_and_1_bar": -182, "desorption": {"log10_prefactor_per_second_at_250_C": 17.6, "arrhenius_activation_energy_eV_at_250_C": {"r²SCAN+rVV10": 0.69, "rev-vdW-DF2": 0.62, "optB88-vdW": 0.78, "HSE06-D3(BJ)": 0.76, "ωB97M-V": 0.68}, "log10_rate_constant_per_second": {"r²SCAN+rVV10": [9.3, 10.9, 12.0, 12.7], "rev-vdW-DF2": [10.1, 11.6, 12.5, "at once"], "optB88-vdW": [8.3, 10.1, 11.2, 12.1], "HSE06-D3(BJ)": [8.4, 10.2, 11.4, 12.2], "ωB97M-V": [9.5, 11.0, 12.1, 12.8], "spread": [1.8, 1.5, 1.3, null]}}, "log10_share_of_sites_taken_if_it_did_not_react": {"r²SCAN+rVV10": [-5.0, -6.6, -7.7, -8.5], "rev-vdW-DF2": [-5.8, -7.3, -8.3, -8.9], "optB88-vdW": [-3.9, -5.8, -7.0, -7.9], "HSE06-D3(BJ)": [-4.1, -5.9, -7.1, -8.0], "ωB97M-V": [-5.1, -6.7, -7.8, -8.6], "spread": [1.9, 1.5, 1.3, 1.0]}}, "reactions": [{"equation": "NH₂* + CF₃C₂H₄SH → C₃H₄F₃S* + NH₃", "vibrations": "calculated", "over_its_transition_state_from_the_bound_molecule": {"log10_prefactor_per_second_at_250_C": 11.7, "arrhenius_activation_energy_eV_at_250_C": {"r²SCAN+rVV10": 1.0, "rev-vdW-DF2": 0.93, "optB88-vdW": 0.98, "HSE06-D3(BJ)": 0.99, "ωB97M-V": 1.02}, "log10_rate_constant_per_second": {"r²SCAN+rVV10": [-0.3, 2.0, 3.6, 4.7], "rev-vdW-DF2": [0.7, 2.8, 4.2, 5.2], "optB88-vdW": [0.1, 2.3, 3.8, 4.9], "HSE06-D3(BJ)": [-0.1, 2.2, 3.7, 4.8], "ωB97M-V": [-0.4, 1.9, 3.5, 4.6], "spread": [1.1, 0.9, 0.7, 0.6]}}, "log10_reverse_rate_constant_per_second": {"r²SCAN+rVV10": [-1.2, 1.1, 2.7, 3.8], "rev-vdW-DF2": [-0.8, 1.4, 2.9, 4.0], "optB88-vdW": [-1.2, 1.1, 2.6, 3.8], "HSE06-D3(BJ)": [-1.5, 0.9, 2.5, 3.6], "ωB97M-V": [-1.7, 0.7, 2.3, 3.5], "spread": [0.9, 0.7, 0.6, 0.5]}, "desorption_of_its_by_product": {"log10_prefactor_per_second_at_250_C": 14.8, "arrhenius_activation_energy_eV_at_250_C": {"r²SCAN+rVV10": 0.43, "rev-vdW-DF2": 0.4, "optB88-vdW": 0.45, "HSE06-D3(BJ)": 0.44, "ωB97M-V": 0.42}, "log10_rate_constant_per_second": {"r²SCAN+rVV10": [9.6, 10.6, 11.3, 11.7], "rev-vdW-DF2": [10.0, 10.9, 11.5, 11.9], "optB88-vdW": [9.3, 10.4, 11.1, 11.5], "HSE06-D3(BJ)": [9.5, 10.6, 11.2, 11.7], "ωB97M-V": [9.7, 10.7, 11.3, 11.7], "spread": [0.7, 0.5, 0.4, 0.4]}}, "log10_chance_that_a_colliding_molecule_reacts_before_it_leaves": {"r²SCAN+rVV10": [-9.6, -8.9, -8.4, -8.0], "rev-vdW-DF2": [-9.5, -8.8, -8.3, -7.9], "optB88-vdW": [-8.2, -7.8, -7.4, -7.2], "HSE06-D3(BJ)": [-8.6, -8.1, -7.7, -7.4], "ωB97M-V": [-9.9, -9.2, -8.6, -8.2], "spread": [1.7, 1.4, 1.2, 1.0]}, "log10_rate_per_site_per_second_if_it_were_the_only_reaction": {"r²SCAN+rVV10": [-5.2, -4.6, -4.1, -3.8], "rev-vdW-DF2": [-5.1, -4.5, -4.0, -3.7], "optB88-vdW": [-3.8, -3.4, -3.2, -3.0], "HSE06-D3(BJ)": [-4.2, -3.7, -3.4, -3.2], "ωB97M-V": [-5.6, -4.8, -4.4, -4.0], "spread": [1.8, 1.4, 1.2, 1.0]}}, {"equation": "CF₃C₂H₄SH → C₃H₄F₃S* + H*, by S–H scission, opening one of the face's Si–N bonds", "note": "By r²SCAN+rVV10 at 150 °C its product mostly falls back, so its rate rests on the assumed further step, and would be higher if that is quicker.", "vibrations": "calculated and estimated", "over_its_transition_state_from_the_bound_molecule": {"log10_prefactor_per_second_at_250_C": 11.7, "log10_rate_constant_per_second": {"r²SCAN+rVV10": [3.7, 5.2, 6.2, 7.0], "rev-vdW-DF2": [3.6, 5.2, 6.2, 7.0], "optB88-vdW": [3.2, 4.8, 5.9, 6.7], "HSE06-D3(BJ)": [2.4, 4.2, 5.4, 6.2], "ωB97M-V": [1.7, 3.6, 4.9, 5.8], "spread": [2.0, 1.6, 1.3, 1.2]}}, "log10_rate_per_site_per_second_if_it_were_the_only_reaction": {"r²SCAN+rVV10": [-9.0, -10.1, -10.9, -11.4], "rev-vdW-DF2": [-10.0, -11.0, -11.6, -12.0], "optB88-vdW": [-8.4, -9.6, -10.5, -11.1], "HSE06-D3(BJ)": [-8.8, -10.0, -10.8, -11.3], "ωB97M-V": [-9.6, -10.6, -11.3, -11.8], "spread": [1.6, 1.4, 1.1, 0.9]}}]}, "run_times": ["placing of the adsorbate's starts, by geometry alone: 4 s on 4 vCPUs (AMD EPYC).", "relaxations with a learned potential, and not DFT, 2 runs (117 atoms): 1 to 42 s each on one shared H100.", "anneals by molecular dynamics, and relaxations with a learned potential, and not DFT, 3 runs (113 to 117 atoms): 14 to 46 s each on one shared H100.", "search for poses with the learned potential PET-MAD-S 1.6.0 and D3 (117 atoms): 1,631 s on 16 vCPUs (AMD EPYC).", "r²SCAN+rVV10 relaxation, with the learned potential PET-MAD choosing the steps, 13 runs (105 to 117 atoms): 31 to 186 s each on 16 vCPUs (AMD EPYC, Intel Xeon).", "r²SCAN+rVV10 single point, with a search for lower electronic states, 18 runs (105 to 117 atoms): 35 to 239 s each on 16 vCPUs (AMD EPYC, Intel Xeon).", "r²SCAN+rVV10 relaxation of a molecule in the DFT code, with the learned potential PET-MAD choosing the steps, 2 runs (4 to 12 atoms): 29 to 44 s each on 8 vCPUs (AMD EPYC, Intel Xeon).", "r²SCAN+rVV10 single point of a molecule in the DFT code, with a search for lower electronic states, 2 runs (4 to 12 atoms): 18 to 38 s each on 8 vCPUs (AMD EPYC).", "search for the step's paths with the learned potential PET-MAD and D3(BJ), 2 runs (117 atoms): 5,147 to 8,179 s each on 16 vCPUs (AMD EPYC).", "first guesses at the step's saddles with the learned potential PET-MAD and D3(BJ), 2 runs (117 atoms): 738 to 771 s each on 16 vCPUs (AMD EPYC).", "searches for saddles and their ends with a learned potential, and not DFT, 6 runs (117 atoms): 43 to 282 s each on one shared H100.", "turning groups about their bonds, with no energies, 2 runs: 3 s each on 4 vCPUs (AMD EPYC).", "checks of the proposed structures with the learned potential PET-MAD and D3(BJ), 2 runs (117 atoms): 305 to 312 s each on 8 vCPUs (AMD EPYC).", "r²SCAN+rVV10 search for saddles and their ends in the DFT code, with the learned potential PET-MAD choosing the steps, 2 runs (117 atoms): 434 to 1,679 s each on 32 vCPUs (AMD EPYC, Intel Xeon).", "rev-vdW-DF2 single point of a molecule in the DFT code, with a search for lower electronic states, 2 runs (4 to 12 atoms): 25 to 33 s each on 8 vCPUs (AMD EPYC, Intel Xeon).", "optB88-vdW single point of a molecule in the DFT code, with a search for lower electronic states, 2 runs (4 to 12 atoms): 23 to 29 s each on 8 vCPUs (AMD EPYC, Intel Xeon).", "HSE06-D3(BJ) single point of a molecule in the DFT code, with a search for lower electronic states, 2 runs (4 to 12 atoms): 34 to 150 s each on 8 vCPUs (Intel Xeon).", "ωB97M-V single point of a molecule in the DFT code, with a search for lower electronic states, 2 runs (4 to 12 atoms): 77 to 319 s each on 8 vCPUs (Intel Xeon).", "rev-vdW-DF2 single point, with a search for lower electronic states, 2 runs (105 to 117 atoms): 42 to 97 s each on 16 vCPUs (AMD EPYC, Intel Xeon).", "optB88-vdW single point, with a search for lower electronic states, 2 runs (105 to 117 atoms): 35 to 49 s each on 16 vCPUs (AMD EPYC).", "HSE06-D3(BJ) single point, with a search for lower electronic states (105 atoms): 11 s on one H200.", "ωB97M-V single point, with a search for lower electronic states (105 atoms): 22 s on one H200.", "rev-vdW-DF2 single points on 5 structures in the DFT code, with a search for lower electronic states, 2 runs (117 atoms): 222 to 663 s each on 16 vCPUs (AMD EPYC, Intel Xeon).", "optB88-vdW single points on 5 structures in the DFT code, with a search for lower electronic states, 2 runs (117 atoms): 178 to 502 s each on 16 vCPUs (AMD EPYC, Intel Xeon).", "HSE06-D3(BJ) single points on 5 structures in the DFT code, with a search for lower electronic states, 2 runs (117 atoms): 1,079 to 1,825 s each on 16 vCPUs (AMD EPYC, Intel Xeon).", "ωB97M-V single points on 5 structures in the DFT code, with a search for lower electronic states, 2 runs (117 atoms): 2,785 to 3,854 s each on 16 vCPUs (AMD EPYC, Intel Xeon).", "r²SCAN+rVV10 search for saddles and their ends in the DFT code, with the learned potential PET-MAD choosing the steps (117 atoms): 901 s on 16 vCPUs (AMD EPYC).", "r²SCAN+rVV10 force constants by finite differences in the DFT code, 10 runs (105 to 117 atoms): 144 to 1,321 s each on 16 vCPUs (AMD EPYC, Intel Xeon).", "r²SCAN+rVV10 force constants by finite differences in the DFT code, 2 runs (4 to 12 atoms): 147 to 311 s each on 8 vCPUs (AMD EPYC, Intel Xeon).", "HSE06-D3(BJ) single point, with a search for lower electronic states (117 atoms): 222 s on 16 vCPUs (AMD EPYC).", "ωB97M-V single point, with a search for lower electronic states (117 atoms): 987 s on 16 vCPUs (Intel Xeon)."]}